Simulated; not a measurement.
{"formula": "K2Tl2CrCl6", "space_group": "C2/m", "property": "relaxed structure and formation energy", "method": {"name": "r²SCAN+U+rVV10 (U = 1 eV on Cr)", "program": "our DFT code", "known_error": "On oxides and halides with a U in our tests, it missed measured formation enthalpies by 0.03 eV per atom and volumes by 2% on average. Its competing phases and elements may have used any of our builds. Put on one zero, their energies agreed within 0.13 meV per atom in nine of ten, but about one magnetic run in fifty ended in another state."}, "notes": ["A learned potential took the relaxation's first steps, and DFT finished it. No distortion of lower symmetry was looked for, except any that an order of spins or orbitals brings, so the crystal may be unstable against one.", "The values with spin–orbit coupling rest on a further run, with no atom moved and the spins started along c. All the others leave it out. In our tests on six compounds, our DFT code and VASP differed by 0.01 eV per atom on average in the coupling's effect on the formation energy.", "The hull is built from a list of measured and predicted phases of these elements, in the same method. Most of those were relaxed by a learned potential and then loosely by DFT, which in a few left the potential's cell as it was.", "The energies of the metals with a U, and of O₂, F₂ and Cl₂, each have a shift that is fitted to measured formation enthalpies.", "A label such as Cl1 counts that element's sites, in the structure's order.", "The formation energy is relative to bcc K, hcp Tl, Cr's fitted energy and Cl₂'s fitted energy.", "Our list of phases has no other structure of this formula, so none was compared.", "In our tests on five chlorides and bromides, the gap in r²SCAN with a U was up to 1.5 eV too narrow.", "r²SCAN+U+rVV10 can choose the wrong magnetic order, or give one to a crystal that really has none."], "caution": "Some of these results are doubtful; see the notes after them.", "structure": {"cell": {"a": 7.668, "b": 12.214, "c": 7.417, "beta": 108.34}, "sites": [["K", "4g", 0, 0.345, 0], ["Tl", "4h", 0, 0.1817, 0.5], ["Cr", "2a", 0, 0, 0], ["Cl", "4i", 0.2144, 0, 0.7398], ["Cl", "8j", 0.1985, 0.1386, 0.1939]], "relaxed_in": "r²SCAN+U+rVV10 (U = 1 eV on Cr)", "before_relaxation": {"source": "a calculated one from the Alexandria database", "space_group": "C2/m", "cell": {"a": 7.804, "b": 12.55, "c": 7.713, "beta": 108.2}, "sites": [["K", "4g", 0, 0.3425, 0], ["Tl", "4h", 0, 0.1695, 0.5], ["Cr", "2a", 0, 0, 0], ["Cl", "4i", 0.2241, 0, 0.7412], ["Cl", "8j", 0.1902, 0.1351, 0.1875]]}}, "values": {"formation_energy_eV_per_atom": -1.565, "energy_above_hull_meV_per_atom": 56, "band_gap_eV": 1.65, "gap_is_direct": false, "least_direct_gap_eV": 1.67, "density_g_per_cm3": 3.79, "volume_Å3_per_atom": 29.97, "magnetic_order": "ferromagnetic", "kind_of_order_is_decided_in_this_method": false, "net_moment_μB_per_formula_unit": 4.0, "formation_energy_with_spin_orbit_eV_per_atom": -1.533, "band_gap_with_spin_orbit_eV": 1.61, "dimensions_of_bonding": 3, "is_polar": false, "nearest_neighbours_Å": {"Cr–Cl": 2.42, "Tl–Cl": 2.99, "K–Cl": 3.06}, "neighbours": {"K": "6 Cl (2 at 3.06, 2 at 3.07 and 2 at 3.09 Å) [KCl₆ octahedron, angles 69 to 104°]", "Tl": "6 Cl (2 at 2.99, 2 at 3.15 and 2 at 3.47 Å)", "Cr": "6 Cl (4 at 2.42 and 2 at 2.90 Å) [CrCl₆ octahedron, uneven bonds]", "Cl1": "1 Cr at 2.90 Å, 2 Tl at 2.99 Å and 2 K at 3.07 Å", "Cl2": "1 Cr at 2.42 Å, 2 K at 3.06 and 3.09 Å and 2 Tl at 3.15 and 3.47 Å"}, "shortest_distances_of_other_pairs_Å": {"K–K": 3.79}, "lowest_mixture_of_other_formulas": [{"formula": "KCrCl3", "space_group": "P2_1/c", "share_of_atoms": 0.455, "formation_energy_eV_per_atom": -1.746, "structure_is_from": "our own calculations"}, {"formula": "TlCl", "space_group": "Pm-3m", "share_of_atoms": 0.364, "formation_energy_eV_per_atom": -1.158, "structure_is_from": "the Materials Project"}, {"formula": "KCl", "space_group": "Fm-3m", "share_of_atoms": 0.182, "formation_energy_eV_per_atom": -2.232, "structure_is_from": "the Materials Project"}], "energy_above_that_mixture_meV_per_atom": 56}, "notes_on_the_results": {"notes": ["Another state ties with parallel spins, which are shown by convention.", "Through its 6 Cl, Tl shares edges with 3 Tl and 2 Cr, and corners with 2 Cr. Through its 6 Cl, Cr shares edges with 4 Tl, and corners with 4 Tl. That count leaves out K.", "The magnetic order is undecided, since the lowest states are too close to rank with confidence. The spins lie 7.2 Å or more apart and hardly couple, so they would be paramagnetic at all but the lowest temperatures.", "The gap depends on the order: in r²SCAN+U+rVV10 and on the same k-points, another state, with opposed spins and no net moment, has a gap that is 0.14 eV wider.", "Occupations of the d shells' natural orbitals, out of 1 for each spin, with U = 1 eV on Cr: Cr, majority 0.99 × 3, 0.97, 0.27 and minority 0.17, 0.07, 0.05, 0.03 × 2.", "The electrons with a U may settle in several states, and this is the lowest that a search found in this cell.", "The band gap is indirect, from the zone-boundary point k = (0, 1, 0) to a point near k = (0, 0.4, 0). Both edges of the gap belong to the majority spin. The least direct gap within one spin lies at a point near k = (0, 0.4, 0). Here k is in the reciprocal axes of the conventional cell."]}, "run_times": {"relaxation_and_ground_state": ["The learned potential PET-OMat, first guess at the structure, which DFT may not use (11 atoms): 11 s on 4 vCPUs (Intel Xeon).", "Our DFT code, r²SCAN+U+rVV10 single point, 9 runs (11 atoms, spin-polarised): from 9 s (24 k-points, light settings) to 23 s (30 k-points) on 4 vCPUs (Intel Xeon), summing to 2.5 min.", "Our DFT code, r²SCAN+U+rVV10 single point, 5 runs (22 atoms, spin-polarised, light settings): from 7 s to 12 s (both of those: 12 k-points) on 16 vCPUs (Intel Xeon), summing to 43 s.", "Our DFT code, r²SCAN+U+rVV10 search for the lowest filling of the orbitals, 2 runs (11 atoms, 8 k-points, spin-polarised, light settings): 21 to 31 s each on 4 vCPUs (Intel Xeon).", "Our DFT code, r²SCAN+U+rVV10 relaxation, 4 runs (spin-polarised): from 14 s (11 atoms, 5×5×5 k-mesh, 2 steps) to 36 s (11 atoms, 150 k-points, 2 steps) on 16 vCPUs (Intel Xeon), summing to 1.8 min.", "Our DFT code, r²SCAN+U+rVV10 single point with band energies, 3 runs (11 atoms, spin-polarised): from 8 s (3×3×3 k-mesh, bands at 15 k-points) to 30 s (150 k-points, bands at 79 k-points) on 16 vCPUs (Intel Xeon), summing to 52 s.", "Our DFT code, r²SCAN+U+rVV10+SOC single point with band energies (11 atoms, 3×3×3 k-mesh, bands at 15 k-points): 16 s on 16 vCPUs (Intel Xeon).", "Together these used 72 vCPU-minutes."]}}